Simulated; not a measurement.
{"formula": "Er2Os3Ga10", "space_group": "P4/mbm", "property": "relaxed structure and formation energy", "method": {"name": "r²SCAN", "program": "our DFT code", "known_error": "On compounds of trivalent lanthanides with 4f in the core in our tests, it missed measured volumes by 1.5% and five formation enthalpies by 0.1 eV per atom on average. Its competing phases and elements may have used any of our builds. Put on one zero, their energies agreed within 0.13 meV per atom in nine of ten, but about one magnetic run in fifty ended in another state."}, "notes": ["A learned potential took the relaxation's first steps, and DFT finished it. No distortion of lower symmetry was looked for, except any that an order of spins or orbitals brings, so the crystal may be unstable against one.", "The values with spin–orbit coupling rest on a further run, with no atom moved. All the others leave it out. The coupling's change in the states at the Fermi level is from a coarse mesh of k-points, which in our tests left it up to 0.06 per eV per atom off.", "The hull is built from a list of measured and predicted phases of these elements, in the same method. Most of those were relaxed by a learned potential and then loosely by DFT, which in a few left the potential's cell as it was.", "The states at the Fermi level are averaged over about 0.1 eV.", "A label such as Os1 counts that element's sites, in the structure's order.", "Our list of phases has no other structure of this formula, so none was compared.", "Er is calculated as trivalent, with its 4f electrons held in the core, so their moment and levels are left out. Its PAW file is pslibrary's, regenerated with an added f projector that was set by agreement with VASP.", "Holding 4f in the core leaves false steps in formation energy from one lanthanide to the next. The energy above the hull mostly cancels these steps. A frozen 4f shell overstates the lanthanides' contraction.", "Its values with spin–orbit coupling are our DFT code's without it, plus the changes that VASP finds in r²SCAN, since our DFT code can't add it with our PAW files that hold 4f electrons in the core."], "structure": {"cell": {"a": 8.806, "c": 6.355}, "sites": [["Er", "4g", 0.1829, 0.6829, 0], ["Os", "2a", 0, 0, 0], ["Os", "4h", 0.1787, 0.6787, 0.5], ["Ga", "4f", 0, 0.5, 0.2844], ["Ga", "16l", 0.061, 0.2069, 0.2935]], "relaxed_in": "r²SCAN", "before_relaxation": {"source": "a calculated one from the Materials Project", "space_group": "P4/mbm", "cell": {"a": 8.807, "c": 6.352}, "sites": [["Er", "4g", 0.1827, 0.6827, 0], ["Os", "2a", 0, 0, 0], ["Os", "4h", 0.1787, 0.6787, 0.5], ["Ga", "4f", 0, 0.5, 0.284], ["Ga", "16l", 0.061, 0.2069, 0.2932]]}}, "values": {"formation_energy_eV_per_atom": -0.488, "energy_above_hull_meV_per_atom": 0, "band_gap_eV": 0.0, "states_at_fermi_level_per_eV_per_atom": 0.19, "unenhanced_sommerfeld_coefficient_mJ_per_K2_per_mol_of_atoms": 0.45, "density_g_per_cm3": 10.8, "volume_Å3_per_atom": 16.43, "magnetic_order_without_4f_moments": "none", "formation_energy_with_spin_orbit_eV_per_atom": -0.489, "band_gap_with_spin_orbit_eV": 0.0, "states_at_fermi_level_with_spin_orbit_per_eV_per_atom": 0.19, "dimensions_of_bonding": 3, "is_polar": false, "nearest_neighbours_Å": {"Os–Ga": 2.61, "Ga–Ga": 2.62, "Er–Ga": 2.91}, "neighbours": {"Er": "10 Ga (2 at 2.91, 4 at 2.93 and 4 at 3.01 Å) and 4 Os (2 at 3.18 and 2 at 3.22 Å)", "Os1": "8 Ga at 2.66 Å and 4 Er at 3.22 Å [cuboctahedron]", "Os2": "10 Ga (2 at 2.61, 4 at 2.65 and 4 at 2.68 Å) and 2 Er at 3.18 Å", "Ga1": "2 Os at 2.61 Å, 5 Ga (4 at 2.64 and 1 at 2.74 Å) and 2 Er at 2.91 Å", "Ga2": "5 Ga at 2.62 to 2.89 Å, 3 Os (1 at 2.65, 1 at 2.66 and 1 at 2.68 Å) and 2 Er at 2.93 and 3.01 Å"}, "lowest_mixture_of_other_formulas": [{"formula": "ErOsGa3", "space_group": "Pm-3m", "share_of_atoms": 0.5, "formation_energy_eV_per_atom": -0.548, "structure_is_from": "the Materials Project"}, {"formula": "OsGa3", "space_group": "P4_2/mnm", "share_of_atoms": 0.4, "formation_energy_eV_per_atom": -0.295, "structure_is_from": "the Materials Project"}, {"formula": "ErGa2", "space_group": "P6/mmm", "share_of_atoms": 0.1, "formation_energy_eV_per_atom": -0.731, "structure_is_from": "the Materials Project"}], "energy_above_that_mixture_meV_per_atom": -23}, "notes_on_the_results": {"notes": ["The formation energy is relative to hcp Er (taken without spin, though weak 5d moments would lower that metal by about 20 meV per atom in r²SCAN with 4f frozen), hcp Os and α-Ga.", "The relaxed crystal is itself among the listed phases, one from the Materials Project, and the Materials Project or the COD lists a sample in its space group.", "No lower state came from starting with parallel or opposed spins."]}, "run_times": {"relaxation_and_ground_state": ["The learned potential PET-OMat, first guess at the structure, which DFT may not use (30 atoms): 12 s on 4 vCPUs (Intel Xeon).", "Our DFT code, r²SCAN single point, 3 runs (30 atoms): from 16 s (72 k-points, light settings) to 23 s (24 k-points, spin-polarised) on 4 vCPUs (AMD EPYC), summing to 60 s.", "Our DFT code, r²SCAN single point, 9 runs: from 14 s (30 atoms, 72 k-points, spin-polarised, light settings) to 55 s (60 atoms, 32 k-points, spin-polarised, light settings) on 16 vCPUs, summing to 4.1 min.", "Our DFT code, r²SCAN relaxation (30 atoms, 72 k-points, 5 steps): 23 s on 16 vCPUs (AMD EPYC).", "Our DFT code, r²SCAN single point with band energies (30 atoms, 96 k-points, bands at 58 k-points): 29 s on 16 vCPUs (AMD EPYC)."]}}